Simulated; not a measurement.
{"formula": "Ba2Zn2F9", "space_group": "Pnma", "property": "relaxed structure and formation energy", "method": {"name": "r²SCAN", "program": "dft", "known_error": "On oxides and halides in our tests, it missed measured formation enthalpies by 0.07 eV per atom and volumes by 1% on average. Its competing phases and elements may have used any of our builds. Put on one zero, their energies agreed within 0.13 meV per atom in nine of ten, but about one magnetic run in fifty ended in another state."}, "notes": ["A learned potential took the relaxation's first steps, and DFT finished it. No distortion of lower symmetry was looked for, except any that an order of spins or orbitals brings, so the crystal may be unstable against one.", "The hull is built from a list of measured and predicted phases of these elements, in the same method. Most of those were relaxed by a learned potential and then loosely by DFT, which in a few left the potential's cell as it was.", "A label such as Ba1 counts that element's sites, in the structure's order.", "The formation energy is relative to bcc Ba, hcp Zn and F₂ molecules.", "Our list of phases has no other structure of this formula, so none was compared.", "Without a U, r²SCAN can turn an insulating oxide or halide with moments into a metal.", "r²SCAN can give a metal moments that are too large, or that the real one lacks, and can choose the wrong order."], "caution": "Some of these results are doubtful; see the notes after them.", "values": {"formation_energy_eV_per_atom": -3.174, "energy_above_hull_meV_per_atom": 0, "cohesive_energy_eV_per_atom": 4.32, "band_gap_eV": 0.0, "states_at_fermi_level_per_eV_per_atom": null, "unenhanced_sommerfeld_coefficient_mJ_per_K2_per_mol_of_atoms": null, "density_g_per_cm3": 5.2, "volume_Å3_per_atom": 14.15, "magnetic_order": "ferromagnetic", "kind_of_order_is_decided_in_this_method": false, "net_moment_μB_per_formula_unit": 1.0, "dimensions_of_bonding": 3, "is_polar": false, "nearest_neighbours_Å": {"Zn–F": 1.89, "Ba–F": 2.68}, "neighbours": {"Ba1": "12 F at 2.71 to 2.96 Å", "Ba2": "12 F at 2.68 to 3.24 Å", "Zn1 and Zn2": "6 F at 1.89 to 2.08 Å [ZnF₆ octahedron, angles 83 to 95°]", "F1 and F2": "1 Zn at 1.89 to 1.91 Å and 3 Ba (1 at 2.68 to 2.73 and 2 at 3.21 to 3.24 Å)", "F3 and F4": "2 Zn at 1.98 to 2.08 Å (146 to 149° apart) and 2 Ba at 2.83 to 2.96 Å", "F5 and F6": "1 Zn at 1.93 to 1.96 Å and 3 Ba at 2.71 to 2.89 Å"}, "shortest_distances_of_other_pairs_Å": {"Ba–Zn": 3.55, "Zn–Zn": 3.79}, "lowest_mixture_of_other_formulas": [{"formula": "BaZn2F7", "space_group": "P2_1/c", "share_of_atoms": 0.769, "formation_energy_eV_per_atom": -2.846, "structure_is_by_analogy": true}, {"formula": "BaF2", "space_group": "Fm-3m", "share_of_atoms": 0.231, "formation_energy_eV_per_atom": -4.183, "structure_is_from": "the Materials Project"}], "energy_above_that_mixture_meV_per_atom": -19}, "structure": {"cell": {"a": 17.67, "b": 5.624, "c": 7.405}, "sites": [["Ba", "4c", 0.0373, 0.25, 0.2204], ["Ba", "4c", 0.2818, 0.25, 0.4403], ["Zn", "4c", 0.0848, 0.25, 0.7391], ["Zn", "4c", 0.3708, 0.25, 0.9135], ["F", "4c", 0.1918, 0.25, 0.7311], ["F", "4c", 0.2856, 0.25, 0.0722], ["F", "4c", 0.4706, 0.25, 0.7641], ["F", "8d", 0.0757, 0.5012, 0.5525], ["F", "8d", 0.0809, 0.0004, 0.9228], ["F", "8d", 0.1671, 0.5008, 0.2587]], "relaxed_in": "r²SCAN", "before_relaxation": {"source": "a guess, made by putting other elements into another crystal's structure, and relaxing or resizing it with learned potentials", "space_group": "Pnma", "cell": {"a": 17.87, "b": 5.632, "c": 7.457}, "sites": [["Ba", "4c", 0.0368, 0.25, 0.2201], ["Ba", "4c", 0.2812, 0.25, 0.4375], ["Zn", "4c", 0.0856, 0.25, 0.7371], ["Zn", "4c", 0.3722, 0.25, 0.912], ["F", "4c", 0.1923, 0.25, 0.7281], ["F", "4c", 0.289, 0.25, 0.0717], ["F", "4c", 0.4696, 0.25, 0.7657], ["F", "8d", 0.0747, 0.5005, 0.5532], ["F", "8d", 0.0808, 0.0031, 0.9202], ["F", "8d", 0.1665, 0.501, 0.2585]]}}, "notes_on_the_results": {"notes": ["Through its 12 F, Ba1 shares faces with 4 Zn, edges with 8 Ba and 3 Zn, and corners with 2 Ba. Through its 12 F, Ba2 shares faces with 4 Ba, edges with 6 Ba and 5 Zn, and corners with 2 Zn. Through its 6 F, each Zn shares faces with 2 Ba, edges with 4 Ba, and corners with 1 Ba and 3 Zn (Zn–F–Zn 146 to 149°).", "The relaxed crystal is itself among the listed phases, one built by analogy with a form of Ba₂ZnAlF₉.", "The magnetic order is undecided, since the lowest states are too close to rank with confidence.", "Its Fermi level lies about 0.2 eV below a gap of about 6.3 eV, with 4 holes between them for every 52 atoms.", "No value is given for the states at the Fermi level or the Sommerfeld coefficient, since the states vary too steeply with energy there for an average to describe them."]}, "run_times": {"relaxation_and_ground_state": ["The learned potential PET-MAD, first guess at the structure, which DFT may not use (52 atoms): 11 s on 4 vCPUs (AMD EPYC).", "r²SCAN single point, 60 runs: from 11 s (52 atoms, 12 k-points, spin-polarised) to 5.0 min (104 atoms, 84 k-points, spin-polarised) on 16 vCPUs, summing to 51 min.", "r²SCAN relaxation (52 atoms, 64 k-points, spin-polarised, 5 steps): 70 s on 16 vCPUs (AMD EPYC).", "r²SCAN single point with band energies, 2 runs (52 atoms, 168 k-points, spin-polarised): 72 s (bands at 4 k-points) and 2.6 min (bands at 94 k-points) on 16 vCPUs (AMD EPYC).", "Together these used 15 vCPU-hours."]}}